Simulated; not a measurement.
{"property": "XPS core-level shifts at a defect", "host": "β-Ga₂O₃", "formula": "Ga2O3", "space_group": "C2/m", "defect": "As on a site of O", "symbol": "As_O(-1)", "charge": -1, "series": ["Core-level shifts of As in β-Ga₂O₃", "Core-level shifts of the host's atoms around a guest on a site of O in β-Ga₂O₃"], "method": "Every value is calculated by DFT, and not measured, in the plane-wave PAW program VASP 6.6.1. The cell has 170 sites, on a lattice from r²SCAN in our DFT code, with one mean-value k-point, a cutoff of 410 eV, a finer grid for the density than usual and the PAW files As_GW, Ga_d_GW and O. The start is the lowest state of this charge in an earlier search of many sites, shapes and spins, in r²SCAN and HSE06. Its relaxation is in the meta-GGA r²SCAN, as a closed shell. That state's bonds, charges and core levels are used to choose at most three atoms, within 5.5 Å of the defect. On that structure, r²SCAN, the screened hybrid HSE06 and the GGA PBEsol give each one's binding energy as the difference of two total energies (ΔSCF), without and with a whole core hole. Its electron leaves the cell, the valence electrons relax, and the atoms and the other core electrons are held. The hole has no spin, and there is no spin–orbit coupling. Such an energy holds a constant of the PAW file, so only its shift is given, from a reference in the same supercell. Our own code aligns each cell with the perfect one by its far atoms' core levels, and takes out the potential of a charged defect's images, as Kumagai and Oba's point charges (Phys. Rev. B 89, 195205) in the crystal's calculated static permittivity. Bader charges are from critic2, with the smooth valence density summed in the whole density's basins, so they can differ from all-electron ones. The warm-ups start from neutral atoms' density, which in a charged cell draws a harmless warning from VASP's mixer (BRMIX).", "definitions": "A positive shift is to a higher binding energy. It's that between two peaks of one sample, with one Fermi level, in the limit of few defects. A defect that moves the Fermi level also moves all the peaks together, which isn't counted. A charged defect's own potential is counted, with no screening by free carriers or by a nearby defect of the other sign. The initial-state part is from the Kohn–Sham core level in the ground state, and the screening part is the rest, which is negative where the electrons screen the hole better than at the reference. The final state is the one that an SCF with a closed shell reached, and there are no satellites, widths or intensities. Few atoms lie beside a dilute defect, so a shift doesn't show that its peak could be seen. A small v is a vacancy.", "lab_check": "This method missed its lab check, whose mark was a mean miss of 25%. On 36 shifts of a host's atom with one or two known bonds changed, r²SCAN's mean miss was 0.63 eV, or 56% of the measured shifts' mean size (59% in HSE06 and 52% in PBEsol). Of the 34 that were measured at 0.3 eV or more, it gave 33 the right sign and 1 almost no shift, but it gave the smaller shift of Si–H in silicon the wrong sign. All are lines of O, C, Si, Ge or As, so no metal's line was checked, and none was measured at a lone defect in a bulk crystal. They are of the same bond at a surface, at an interface or in a film, where its strain, screening and charge differ. Our shift was too large in 13 of the 14 where our defect was charged (mostly O–H), and too small in 15 of the 22 where it was neutral. On 6 shifts between two forms of a guest, mostly in heavily doped or implanted samples, r²SCAN's mean miss was 2.55 eV (89%), with every sign right. Most of that miss is from two shifts in SiO₂ between forms of opposite charge, which it made about 2.5 times too large.", "known_error": "In our tests in r²SCAN, a cell about twice as large moved 35 shifts at 16 charged defects by a mean 0.02 eV (1.5% of their mean size) and at most 0.08, and 12 shifts at 6 neutral ones by a mean 0.04 eV (6%) and at most 0.15, at a deep defect in silicon. A cutoff of 600 eV with harder PAW files for the light elements moved 20 shifts by a mean 0.01 eV (0.7%). Like atoms' core levels in the perfect cells differ by up to 0.04 eV, and mostly by under 0.01, so a shift of under 0.1 eV means little. Searching 47 defects again, with three times the random moves, found a state that was over 0.1 eV lower at 5 of their 154 stable charges (3%), all in oxides.", "notes": ["This PAW file for As freezes the shallow 3d shell that holds the hole, which can put its shifts off, above all beside O or F. "], "lines": [{"line": "As 3d", "atom": "As1", "which": "the defect's own As", "neighbours_in_r²SCAN": "5 Ga at 2.25 to 2.73 Å and 4 O at 2.82 to 2.85 Å", "Bader_charge_in_r²SCAN_e": -0.85, "against": "the line of As_Ga(+2) in the same crystal", "shift_eV": {"r²SCAN": -6.81, "HSE06": -6.88, "PBEsol": -6.13}, "agreement_between_methods": "The three methods agree on the sign. They span 0.75 eV, or 11% of their mean size.", "parts_in_r²SCAN_eV": {"initial_state": -6.43, "screening": -0.38}, "alignment_and_images_included_in_r²SCAN_eV": -0.83, "reference_sites_in_r²SCAN": [{"neighbours": "4 O at 1.70 to 1.71 Å", "Bader_charge_e": 2.69}]}, {"line": "Ga 2p", "atom": "Ga2", "which": "the Ga whose bonds the defect changes most, or one of several such, which is on or near a site of its own, 2.2 Å from the nearest part of the defect", "neighbours_in_r²SCAN": "3 O at 1.85 to 1.87 Å and 1 As at 2.25 Å", "Bader_charge_in_r²SCAN_e": 1.57, "against": "the line of Ga on the same kind of site in the perfect crystal", "shift_eV": {"r²SCAN": -0.72, "HSE06": -0.75, "PBEsol": -0.67}, "shift_from_the_mean_line_of_all_its_sites_eV": {"r²SCAN": -0.67, "HSE06": -0.7, "PBEsol": -0.6}, "agreement_between_methods": "The three methods agree on the sign. They span 0.08 eV, or 11% of their mean size.", "parts_in_r²SCAN_eV": {"initial_state": -0.25, "screening": -0.47}, "alignment_and_images_included_in_r²SCAN_eV": -0.21, "reference_sites_in_r²SCAN": [{"is_this_atom's": true, "share": 0.5, "neighbours": "4 O at 1.84 to 1.87 Å", "Bader_charge_e": 1.91, "shift_from_the_mean_eV": 0.04}, {"share": 0.5, "neighbours": "6 O at 1.94 to 2.08 Å", "Bader_charge_e": 2.0, "shift_from_the_mean_eV": -0.04}]}, {"line": "O 1s", "atom": "O11", "which": "the O whose bonds the defect changes most, or one of several such, which is on or near a site of its own, 3.0 Å from the nearest part of the defect", "neighbours_in_r²SCAN": "4 Ga at 1.83 to 2.18 Å", "Bader_charge_in_r²SCAN_e": -1.31, "against": "the line of O on the same kind of site in the perfect crystal", "shift_eV": {"r²SCAN": -0.8, "HSE06": -0.81, "PBEsol": -0.77}, "shift_from_the_mean_line_of_all_its_sites_eV": {"r²SCAN": -0.69, "HSE06": -0.71, "PBEsol": -0.66}, "agreement_between_methods": "The three methods agree on the sign. They span 0.04 eV, or 5% of their mean size.", "parts_in_r²SCAN_eV": {"initial_state": -0.66, "screening": -0.14}, "alignment_and_images_included_in_r²SCAN_eV": -0.21, "reference_sites_in_r²SCAN": [{"is_this_atom's": true, "share": 0.33, "neighbours": "4 Ga at 1.87 to 2.08 Å", "Bader_charge_e": -1.31, "shift_from_the_mean_eV": 0.1}, {"share": 0.33, "neighbours": "3 Ga at 1.84 to 1.94 Å", "Bader_charge_e": -1.3, "shift_from_the_mean_eV": 0.12}, {"share": 0.33, "neighbours": "3 Ga at 1.84 to 1.94 Å", "Bader_charge_e": -1.3, "shift_from_the_mean_eV": -0.22}]}], "structure_in_r²SCAN": {"shape": "One As lies 0.59 Å from a 3-fold site of O, with 5 Ga at 2.25 to 2.73 Å and 4 O at 2.82 to 2.85 Å. The site of O that holds As is of kind 3 of 3, which has 3 Ga at 1.84 to 1.94 Å in the perfect crystal.", "largest_force_eV_per_Å": 0.02, "triplet_above_the_closed_shell_at_this_structure_and_k_point_eV": 2.37, "nearest_and_most_shifted_atoms": {"columns": "atom, x, y and z (Å from the defect's middle), Bader charge (e), and initial-state shift (eV; As 3d, Ga 2p and O 1s) from its own site in the perfect crystal, or for one of the defect's own atoms from its reference", "rows": ["As1 0.000 0.000 0.000 -0.85 -6.43", "Ga2 -1.106 0.007 -1.957 +1.57 -0.25", "Ga3 -0.966 1.633 1.330 +1.71 -0.34", "Ga4 -0.967 -1.625 1.347 +1.71 -0.35", "Ga5 2.203 -1.464 0.631 +1.87 -0.44", "Ga6 2.208 1.479 0.621 +1.87 -0.44", "O7 2.006 -1.557 -1.221 -1.30 -0.61", "O8 1.997 1.574 -1.228 -1.30 -0.60", "O9 1.041 1.615 2.101 -1.31 -0.81", "O10 1.039 -1.610 2.113 -1.31 -0.80", "O11 -1.093 -0.001 2.768 -1.31 -0.66", "O12 0.329 0.011 -3.161 -1.31 -0.38", "O13 -0.583 -3.143 0.105 -1.31 -0.44", "O14 -0.584 3.150 0.086 -1.31 -0.42", "Ga15 2.214 0.007 -2.353 +1.99 -0.23", "O16 -2.080 -1.557 -2.080 -1.29 -0.26", "O17 3.291 0.007 0.941 -1.31 -0.56", "O18 0.425 1.543 4.565 -1.30 -0.45", "O19 0.425 -1.530 4.575 -1.30 -0.45"]}, "references": {"As_Ga(+2)": "One As lies on a 4-fold site of Ga, with 4 O at 1.70 to 1.71 Å. The site of Ga that holds As is of kind 1 of 2, which has 4 O at 1.84 to 1.87 Å in the perfect crystal."}, "primitive_cell_Å": ["0.0000 3.0398 0.0000", "-1.3888 0.0000 5.6410", "6.1283 -1.5199 0.0022"], "supercell_matrix": [[-2, -2, -1], [-4, 1, 0], [1, -1, -2]], "nearest_image_Å": 12.6}, "run_times": ["r²SCAN relaxation in VASP, with core levels and a triplet's single point, 2 runs (170 atoms): 2,220 to 2,351 s each on 16 vCPUs (AMD EPYC).", "r²SCAN relaxation of the perfect cell in VASP, with core levels (170 atoms): 1,010 s on 16 vCPUs (AMD EPYC).", "r²SCAN single point in VASP, and its Bader charges in critic2, 3 runs (170 atoms): 569 to 641 s each on 16 vCPUs (AMD EPYC).", "r²SCAN single points without a core hole and with each, in VASP, from a semilocal warm-up, 4 runs (170 atoms): 1,134 to 2,571 s each on 16 vCPUs (AMD EPYC).", "HSE06 single point without a core hole, in VASP, from a semilocal warm-up, 3 runs (170 atoms): 2,408 to 2,966 s each on 16 vCPUs (AMD EPYC).", "HSE06 single point with a core hole, in VASP, from a semilocal warm-up, 9 runs (170 atoms): 2,048 to 4,016 s each on 16 vCPUs (AMD EPYC, Intel Xeon).", "PBEsol single points without a core hole and with each, in VASP, from a semilocal warm-up, 4 runs (170 atoms): 491 to 1,194 s each on 16 vCPUs (AMD EPYC).", "PBEsol single point without a core hole, in VASP, from a semilocal warm-up (170 atoms): 371 s on 16 vCPUs (AMD EPYC)."]}